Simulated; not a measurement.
{"formula": "K3V(O2)4", "space_group": "I-42m", "property": "dielectric response", "method": {"name": "r²SCAN perturbation theory, at 0 K", "program": "dft", "known_error": "In our tests against measurements, in r²SCAN, electronic permittivities under 5, in transition metals' compounds, were typically 10% off (4 crystals), and static ones under 20 were 4% off (85, mostly measured at room temperature)."}, "notes": ["In our tests on crystals that have gaps under 1.5 eV and no Pb or Bi, the electronic permittivity was up to 40% off.", "The indices and the reflectance, at normal incidence, hold well below the gap and above the vibrations, and the polarisability is by Clausius and Mossotti's relation. A single permittivity is a mean over directions, and the single index and the reflectance follow from the mean electronic permittivity. The principal indices are listed lowest first, and the birefringence is their spread.", "Tensors have x along a and y in the plane of a and b, and a Born tensor is that of the atom at its site's listed position, with a row for each direction of the field. An element's sites are numbered in the structure's order.", "The listed frequencies are harmonic, at Γ and transverse, with each degenerate set given once. Stability away from Γ wasn't calculated.", "The static permittivity is for a cell that keeps its shape, so it leaves out any part from a piezoelectric strain.", "The remaining notes are on the crystal's structure and ground state.", "The gap in r²SCAN is typically 20 to 30% too narrow, by our tests."], "structure": {"cell": {"a": 6.703, "c": 7.592}, "sites": [["K", "2a", 0, 0, 0], ["K", "4d", 0, 0.5, 0.25], ["V", "2b", 0, 0, 0.5], ["O", "8i", 0.135, 0.135, 0.3162], ["O", "8i", 0.2043, 0.2043, 0.4866]], "relaxed_in": "r²SCAN", "starting_structure": "a calculated one from the Materials Cloud three-dimensional crystals database, as copied in the data set Massive Atomic Diversity"}, "values": {"static_permittivity": 9.39, "electronic_permittivity": 2.8, "ionic_permittivity": 6.59, "refractive_index": 1.67, "principal_refractive_indices": [1.652, 1.685, 1.685], "birefringence": 0.033, "reflectance_below_the_gap": 0.064, "electronic_polarisability_Å3_per_formula_unit": 15.3, "static_permittivity_tensor": [[6.67, 0, 0], [0, 6.67, 0], [0, 0, 14.8]], "electronic_permittivity_tensor": [[2.84, 0, 0], [0, 2.84, 0], [0, 0, 2.73]], "born_charges_e": [{"site": "K1", "mean": 1.39, "tensor": [[1.31, 0, 0], [0, 1.31, 0], [0, 0, 1.56]]}, {"site": "K2", "mean": 1.23, "tensor": [[1.3, 0.11, 0], [-0.11, 1.3, 0], [0, 0, 1.08]]}, {"site": "V", "mean": 3.31, "tensor": [[3.68, 0, 0], [0, 3.68, 0], [0, 0, 2.58]]}, {"site": "O1", "mean": -0.85, "tensor": [[-0.61, -0.04, 0.51], [-0.04, -0.61, 0.51], [0.24, 0.24, -1.32]]}, {"site": "O2", "mean": -0.94, "tensor": [[-1.29, -0.66, -0.17], [-0.66, -1.29, -0.17], [0.11, 0.11, -0.25]]}], "infrared_active_frequencies_cm-1": [52, 84, 132, 141, 165, 178, 248, 311, 341, 353, 406, 570, 616, 931, 931], "permittivity_that_each_adds": [3.34, 0.08, 0.68, 0.58, 1.1, 0.07, 0.0, 0.0, 0.14, 0.16, 0.0, 0.27, 0.1, 0.01, 0.05], "other_optical_frequencies_cm-1": [96, 109, 231, 279, 309, 344, 468, 523, 965], "highest_polar_longitudinal_frequency_cm-1": 945}, "measured": ["Measured: highest zone-centre phonon 888 cm⁻¹ (powder, room-temperature Raman)."], "ground_state": {"method": "r²SCAN", "program": "dft", "energy_above_hull_meV_per_atom": 159, "magnetic_order": "none"}, "notes_on_the_results": {"notes": ["Of the 6.59 that the ions add to the mean permittivity, 3.34 comes from the vibration at 52 cm⁻¹ (kinetic energy 76% K and 18% O), 1.10 from that at 165 cm⁻¹ (70% K and 27% O) and 0.68 from that at 132 cm⁻¹ (88% K). The polar vibrations' mean frequency, weighted by what each adds and taken over inverse squares, is 69 cm⁻¹.", "The lowest optical vibration's kinetic energy is 76% K and 18% O, and the highest one's 100% O."]}, "run_times": {"this_property": ["r²SCAN DFPT Γ-point phonons, permittivity and Born charges with their ground state (12 atoms, 5×5×5 k-mesh, further k-points of its own for the field's response): 44 s on 16 vCPUs (Intel Xeon)."]}}